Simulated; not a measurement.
{"formula": "Cs3Pb2CuCl9", "space_group": "P-3m1", "property": "relaxed structure and formation energy", "method": {"name": "r²SCAN+rVV10", "program": "dft"}, "notes": ["A learned potential took the relaxation's first steps, and DFT finished it. No distortion of lower symmetry was looked for, except any that an order of spins or orbitals brings, so the crystal may be unstable against one.", "The values with spin–orbit coupling rest on a further run, with no atom moved and the spins started along c. All the others leave it out. In our tests on four compounds of Pb, formation energies lay 0.12 eV per atom below measured enthalpies on average without the coupling, and 0.03 below with it.", "The hull is built from a list of measured and predicted phases of these elements, in the same method. Most of those were relaxed by a learned potential and then loosely by DFT, which in a few left the potential's cell as it was.", "In our tests the cohesive energies of 22 transition metals missed by 0.4 eV per atom on average, and a compound carries its elements' errors in proportion.", "Without spin–orbit coupling, which lowers free atoms of Tl, Pb, Bi and Po, the cohesive energy is too high.", "The states at the Fermi level are averaged over about 0.1 eV.", "A label such as Cs1 counts that element's sites, in the structure's order.", "The formation energy is relative to bcc Cs, fcc Pb, fcc Cu and Cl₂ molecules.", "Our list of phases has no other structure of this formula, so none was compared.", "r²SCAN binds monovalent Cu in halides too weakly against divalent Cu and the metal, by 0.3 to 0.5 eV for each Cu atom in our tests against measurement. So it makes the real CuCl, CuBr and CuI unstable, and halides with less Cu too stable.", "Without a U, r²SCAN+rVV10 can turn an insulating oxide or halide with moments into a metal.", "r²SCAN+rVV10 can give a metal moments that are too large, or that the real one lacks, and can choose the wrong order."], "caution": "Some of these results are doubtful; see the notes after them.", "values": {"formation_energy_eV_per_atom": -1.696, "energy_above_hull_meV_per_atom": 24, "cohesive_energy_eV_per_atom": 3.33, "band_gap_eV": 0.0, "states_at_fermi_level_per_eV_per_atom": 0.13, "unenhanced_sommerfeld_coefficient_mJ_per_K2_per_mol_of_atoms": 0.32, "density_g_per_cm3": 4.35, "volume_Å3_per_atom": 30.42, "magnetic_order": "antiferromagnetic", "kind_of_order_is_decided_in_this_method": true, "net_moment_μB_per_formula_unit": 0.0, "formation_energy_with_spin_orbit_eV_per_atom": -1.658, "band_gap_with_spin_orbit_eV": 0.0, "states_at_fermi_level_with_spin_orbit_per_eV_per_atom": 0.13, "dimensions_of_bonding": 3, "is_polar": false, "nearest_neighbours_Å": {"Cu–Cl": 2.43, "Pb–Cl": 2.79, "Cs–Cl": 3.77}, "neighbours": {"Cs1": "12 Cl at 3.78 Å [CsCl₁₂ cuboctahedron]", "Cs2": "12 Cl (3 at 3.77, 6 at 3.78 and 3 at 3.79 Å) [CsCl₁₂ cuboctahedron]", "Pb": "6 Cl (3 at 2.79 and 3 at 2.80 Å) [PbCl₆ octahedron, angles 85 to 95°]", "Cu": "6 Cl at 2.43 Å [CuCl₆ octahedron]", "Cl1": "2 Pb at 2.80 Å (180° apart) and 4 Cs (2 at 3.78 and 2 at 3.79 Å)", "Cl2": "1 Cu at 2.43 Å, 1 Pb at 2.79 Å (Cu–Cl–Pb 176°) and 4 Cs (1 at 3.77 and 3 at 3.78 Å)"}, "lowest_mixture_of_other_formulas": [{"formula": "CsPb2Cl5", "space_group": "I4/mcm", "share_of_atoms": 0.533, "formation_energy_eV_per_atom": -1.71, "structure_is_from": "the Materials Project"}, {"formula": "Cs2CuCl4", "space_group": "Cmce", "share_of_atoms": 0.467, "formation_energy_eV_per_atom": -1.732, "structure_is_by_analogy": true}], "energy_above_that_mixture_meV_per_atom": 24}, "structure": {"cell": {"a": 7.551, "c": 9.242}, "sites": [["Cs", "1a", 0, 0, 0], ["Cs", "2d", "1/3", "2/3", 0.3352], ["Pb", "2d", "1/3", "2/3", 0.8097], ["Cu", "1b", 0, 0, 0.5], ["Cl", "3e", 0.5, 0, 0], ["Cl", "6i", 0.1518, 0.8482, 0.6519]], "relaxed_in": "r²SCAN+rVV10", "before_relaxation": {"source": "a calculated one from the Alexandria database", "space_group": "P-3m1", "cell": {"a": 7.678, "c": 9.432}, "sites": [["Cs", "1a", 0, 0, 0], ["Cs", "2d", "1/3", "2/3", 0.3354], ["Pb", "2d", "1/3", "2/3", 0.81], ["Cu", "1b", 0, 0, 0.5], ["Cl", "3e", 0.5, 0, 0], ["Cl", "6i", 0.1531, 0.8469, 0.6518]]}}, "notes_on_the_results": {"notes": ["Through its 6 Cl, Pb shares corners with 3 Pb (Pb–Cl–Pb 180°) and 3 Cu. Through its 6 Cl, Cu shares corners with 6 Pb. That count leaves out Cs.", "The Cs₂CuCl₄ in the mixture lies 13 meV per atom below a measured form, which is in space group Pnma (COD 4124510).", "The Cu ions lie on a symmetry axis and, by a rough count from the net moment, may have their d level partly filled. Uniform strains that split it led to no clearly lower state, but no run started from a Jahn–Teller distortion that alternates from ion to ion. So r²SCAN+rVV10 could have missed a gap that needs such a distortion, or an order of the orbitals or charges.", "Its Fermi level lies about 0.3 eV below a gap of about 2.6 eV, with 2 holes between them for every 30 atoms."], "on_the_method": {"known_error": "On compounds with a large volume per atom in our tests, it missed measured formation enthalpies by 0.06 eV per atom and volumes by 1.7% on average. Its competing phases and elements may have used any of our builds. Put on one zero, their energies agreed within 0.13 meV per atom in nine of ten, but about one magnetic run in fifty ended in another state."}}, "run_times": {"relaxation_and_ground_state": ["The learned potential PET-MAD, first guess at the structure, which DFT may not use (15 atoms): 12 s on 4 vCPUs (AMD EPYC).", "r²SCAN+rVV10 single point, 3 runs (15 atoms): from 12 s (18 k-points, spin-polarised) to 22 s (36 k-points, spin-polarised, light settings) on 4 vCPUs, summing to 54 s.", "r²SCAN+rVV10 single point, 14 runs (spin-polarised): from 12 s (15 atoms, 243 k-points) to 4.3 min (60 atoms, 72 k-points) on 16 vCPUs (Intel Xeon), summing to 10 min.", "r²SCAN+rVV10 relaxation (15 atoms, 100 k-points, spin-polarised, 5 steps): 37 s on 16 vCPUs (Intel Xeon).", "r²SCAN+rVV10 single point with band energies (30 atoms, 144 k-points, bands at 51 k-points, spin-polarised): 85 s on 16 vCPUs (Intel Xeon).", "r²SCAN+rVV10 single point with density of states (30 atoms, 36 k-points, 288-point k-mesh for the density of states, spin-polarised): 87 s on 16 vCPUs (Intel Xeon).", "r²SCAN+rVV10+SOC single point with density of states (30 atoms, 36 k-points, 288-point k-mesh for the density of states): 2.5 min on 16 vCPUs (Intel Xeon).", "Together these used 4.5 vCPU-hours."]}}